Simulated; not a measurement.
{"formula": "Nb6RhIr", "space_group": "Pm-3", "property": "electric field gradients and quadrupole couplings", "method": {"name": "r²SCAN", "program": "dft", "known_error": "In our tests on 74 crystals, 83 quadrupole couplings of various elements lay typically 10% from the measured ones, and within 25% four times in five, though small ones can be far off."}, "notes": ["The gradients are for atoms at rest. Vzz is the tensor's principal value of largest size. A coupling is the size of eQVzz/h, for the isotope's tabulated quadrupole moment Q (Stone, IAEA, INDC(NDS)-0833, 2021).", "Spin–orbit coupling is left out, which can move the gradients at and beside Ir. In our tests it moved some heavy elements' by next to nothing, and Bi's in Bi₂Se₃ by over half."], "structure": {"cell": {"a": 5.149}, "sites": [["Nb", "6f", 0.2504, 0, 0.5], ["Rh", "1a", 0, 0, 0], ["Ir", "1b", 0.5, 0.5, 0.5]], "relaxed_in": "r²SCAN", "starting_structure": "a calculated one from the Open Quantum Materials Database"}, "values": {"sites": {"Nb": {"Vzz_1e21_V_per_m2": 9.18, "asymmetry": 0.16, "Vzz_axis": "along ⟨100⟩ (towards a neighbouring Nb)", "isotope": "93Nb", "quadrupole_coupling_size_MHz": 71.0, "highest_NQR_line_MHz": 11.8}, "Rh": {"Vzz_1e21_V_per_m2": 0.0}, "Ir": {"Vzz_1e21_V_per_m2": 0.0}}}, "ground_state": {"method": "r²SCAN", "program": "dft", "energy_above_hull_meV_per_atom": 0, "magnetic_order": "none"}, "notes_on_the_results": {"notes": ["By Löwdin's projections, Nb's d orbitals hold 4.30 electrons, and dxy + dx²−y² − (dxz + dyz)/2 − dz² is −0.40, with z along the axis of Vzz. These counts move charge from anions to cations, so they compare only between sites with like neighbours, and to about 0.03 electron. A positive imbalance makes Vzz more positive, but uneven p orbitals, which aren't counted, often outweigh it."]}, "run_times": {"this_property": ["r²SCAN single point with electric field gradients (8 atoms, 2,662 k-points): 10 s on 16 vCPUs (AMD EPYC).", "r²SCAN single point with electric field gradients (8 atoms, 1,372 k-points): 17 s on 4 vCPUs (AMD EPYC).", "r²SCAN single point (8 atoms, 686 k-points): 16 s on 4 vCPUs (AMD EPYC).", "Together these used 4.9 vCPU-minutes."]}}